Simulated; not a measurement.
{"material": "amorphous SiO₂/largely crystalline HfO₂ with an oxide layer of 50% Sm and 50% Sr", "family": "dipole layers between amorphous silica and largely crystalline hafnia", "design": {"dopant": "Sm", "codopant": "Sr", "share": 50}, "added_cations_1e14_per_cm2": {"Sm": 3.63, "Sr": 3.63}, "method": "Learned potentials made this structure. NEP89 quenched the two films, and PET-MAD relaxed them, and then, with every mass set to 25 u, melted the middle of the stack at 5000 K, held it at 3200 K for 4.5 ps, cooled it to 1400 K in 9 ps and then to 100 K, and relaxed it. r²SCAN in our DFT code at 500 eV (PAW, Γ point, dipole correction) then relaxed it for up to 12 steps, towards 0.12 eV/Å. Atoms tagged 0 stayed where the potentials put them, and those tagged 2 moved as one body. The undoped stacks' and crystalline oxides' values were calculated beforehand in our DFT code, with the same PAW files. A threshold shift is the vacuum step of a blank, which is the same stack with a layer of HfO₂, less this stack's. The learned potential is poor for open 4f shells, so it melted Y in place of Sm, and only the DFT relaxation tells the two apart. There Sm is trivalent, with its 4f electrons held in the core, so their levels are left out of the gap.", "check_against_measurements": "This method missed its check: for six elements, differences between mean shifts were 0.32 V off, where 0.25 was allowed and predicting no change gives 0.44. That supports a large change's direction, and not its size. The other quantities are unchecked. No measured shift was compared for Sm. Measured with Sr alone, in other stacks: the most negative of five caps of unknown dose (Kirsch et al., Applied Physics Letters, 2008), whose shifts were 0.25 to 0.6 V in size (Sivasubramani et al., VLSI Symposium 2007).", "limits": "There is no silicon channel, gate metal or fixed charge, and the layer was put at the interface by hand. The potentials have no explicit long-range electrostatics. PET-MAD's energies favour large dipoles more than r²SCAN's do, so it probably exaggerates differences between layers. The slab's free faces can set its gap. The melt's height is fixed by an assumed volume for each oxide, which the added thickness mostly repeats.", "note": "This is one small glass. Its step scatters from glass to glass by 0.6 to 1.2 V, depending on the layer, so only the mean of many is a prediction. A state's shares are as our DFT code divides it among the atoms, and another division would give other shares.", "caution": "Some of these results are doubtful; see the notes after them.", "zero_of_the_shifts": "The blank only adds HfO₂ to HfO₂, which should shift nothing, yet its vacuum step lies 0.26 ± 0.05 V from that of the stack with no layer, for an unknown cause. So the zero of these shifts is unsure by about that much, and those from the blank were mostly more negative than the measured ones.", "threshold_shift_of_all_cells_V": {"mean": -0.923, "standard_error": 0.067, "cells": 128, "mean_from_the_stack_with_no_layer": -0.659}, "r2SCAN": {"vacuum_step_hafnia_less_silica_eV": -0.789, "slab_gap_eV": 4.134, "highest_filled_state_shares": {"O": 0.95, "Si": 0.01, "Hf": 0.02, "Sr": 0.0, "Sm": 0.01}, "lowest_empty_state_shares": {"O": 0.46, "Si": 0.01, "Hf": 0.49, "Sr": 0.02, "Sm": 0.02}, "threshold_shift_V": -0.891, "largest_force_left_eV_per_angstrom": 0.115, "dopants": {"Sm": {"effective_coordination_number": 5.92, "oxygen_bond_angstrom": 2.36, "share_of_its_oxygens_on_Si": 0.35, "share_of_its_oxygens_on_Hf": 0.78}, "Sr": {"effective_coordination_number": 5.39, "oxygen_bond_angstrom": 2.528, "share_of_its_oxygens_on_Si": 0.39, "share_of_its_oxygens_on_Hf": 0.78}}, "Si_O_Si_bridges": 42, "oxygens_on_one_Si": 12, "O_O_bonds": 0}, "structure_from_the_learned_potentials": {"cell_angstrom": [10.5, 10.5, 29.0], "elements": "O O Si O O Si O Si Si O O O Si O O O O O O O O O O Si O O O O O Si Si O Si Si O O O O Si O O O O Si Si O Si Si Si O O Si Si O Si O O O Si O O O Si O Si O O Si O O O Si O O Hf O O O Hf O Hf O O O O O O Hf O O Hf O O O O O Hf O Hf O Hf O Hf O Hf Hf O Hf Hf Hf O Hf O O Hf O O Hf O Hf O Hf O O O O O O O O Hf Hf O Hf O O O O Hf O Hf O O O O O Sr O O O Sr Sm O Sr O Sm O Sr O Sm Sm O", "tags": "101110010000011110111100011001100101111000100010100000101101001000011010121221211211122112111121122211222212222121212122112212211112111222211212111111111111111111", "positions_angstrom": [[6.688, 7.218, 11.308], [4.267, 9.809, 8.726], [3.894, 1.347, 11.584], [9.229, 3.069, 13.448], [10.466, 5.286, 13.054], [1.011, 0.326, 6.679], [6.202, 9.382, 6.806], [6.914, 0.347, 11.929], [4.406, 6.244, 7.148], [1.91, 1.123, 5.577], [3.037, 5.492, 7.538], [6.726, 3.792, 5.118], [10.164, 8.204, 6.566], [0.866, 6.196, 10.156], [0.715, 3.589, 11.403], [5.273, 0.44, 11.762], [8.758, 4.052, 11.081], [7.624, 4.59, 7.536], [2.075, 9.517, 10.327], [5.706, 7.552, 13.866], [4.075, 2.85, 12.151], [3.31, 1.264, 10.055], [8.337, 10.475, 7.796], [10.288, 6.881, 9.108], [7.386, 8.302, 8.845], [1.894, 3.941, 9.247], [7.629, 9.604, 11.122], [5.408, 3.419, 7.4], [9.9, 5.67, 8.102], [1.879, 9.645, 11.944], [6.295, 6.488, 12.759], [10.489, 1.35, 7.384], [3.357, 1.663, 6.104], [1.566, 4.738, 10.591], [8.288, 2.269, 6.464], [4.862, 0.285, 15.654], [2.859, 5.107, 11.463], [5.411, 9.382, 17.987], [7.679, 8.127, 10.41], [9.252, 4.658, 5.614], [2.946, 2.609, 7.385], [0.332, 9.541, 5.953], [2.52, 8.343, 12.621], [2.288, 4.052, 7.713], [7.985, 3.82, 6.146], [8.599, 2.178, 9.1], [7.871, 2.923, 10.342], [4.647, 9.438, 7.185], [2.848, 10.401, 9.237], [0.233, 6.815, 5.931], [1.908, 10.267, 7.903], [6.268, 4.406, 8.389], [8.918, 1.454, 7.703], [4.84, 5.424, 5.782], [1.262, 2.172, 16.739], [10.433, 8.205, 8.18], [2.832, 0.457, 12.489], [6.541, 3.719, 9.81], [7.622, 9.087, 7.459], [9.18, 7.398, 10.309], [4.16, 0.255, 6.332], [5.475, 5.844, 8.356], [9.891, 3.988, 12.279], [4.175, 7.852, 6.938], [10.364, 5.351, 6.569], [8.543, 8.26, 6.407], [1.026, 4.237, 6.712], [3.836, 4.457, 12.602], [5.251, 5.26, 12.464], [4.233, 2.712, 5.188], [7.466, 1.762, 11.384], [5.255, 3.833, 5.803], [3.158, 0.475, 19.655], [6.804, 0.631, 23.822], [6.527, 2.565, 19.584], [6.807, 4.13, 23.832], [1.552, 0.629, 23.822], [7.575, 7.353, 16.574], [2.848, 9.371, 23.453], [6.906, 2.665, 15.234], [9.426, 3.666, 18.767], [9.574, 2.378, 22.063], [7.653, 4.255, 19.325], [0.729, 3.187, 17.892], [0.282, 0.9, 16.772], [9.245, 7.63, 23.874], [6.852, 5.877, 21.87], [4.082, 0.335, 17.785], [5.317, 4.094, 20.267], [6.848, 9.38, 21.865], [1.821, 9.264, 19.735], [1.415, 6.245, 16.929], [5.725, 7.502, 20.219], [8.22, 0.07, 16.48], [6.853, 2.387, 21.868], [2.9, 4.546, 19.347], [7.901, 4.338, 14.61], [1.6, 5.875, 21.87], [2.85, 2.374, 23.456], [6.804, 7.632, 23.823], [6.788, 0.734, 15.382], [0.183, 4.008, 20.241], [8.1, 9.377, 23.448], [4.32, 9.373, 22.063], [0.186, 0.628, 22.348], [8.101, 2.376, 23.452], [7.707, 5.836, 13.256], [8.101, 5.877, 23.455], [2.849, 5.872, 23.458], [0.186, 7.627, 22.349], [3.994, 7.624, 23.88], [1.78, 8.274, 16.301], [3.998, 4.123, 23.882], [0.385, 0.262, 19.722], [5.435, 7.625, 22.352], [0.353, 7.778, 20.24], [4.323, 5.875, 22.069], [9.462, 10.439, 18.102], [1.552, 7.624, 23.825], [0.189, 4.128, 22.353], [1.248, 2.867, 15.295], [6.377, 9.359, 19.679], [9.245, 0.625, 23.874], [9.572, 9.379, 22.057], [8.214, 9.186, 19.149], [3.993, 0.619, 23.876], [1.603, 2.384, 21.869], [5.002, 5.904, 17.683], [8.498, 1.818, 18.821], [5.862, 0.689, 20.266], [5.686, 6.924, 16.074], [5.44, 4.127, 22.356], [0.166, 7.346, 15.047], [4.39, 5.898, 19.548], [6.17, 5.18, 15.349], [4.325, 2.377, 22.069], [1.599, 9.375, 21.866], [9.248, 4.126, 23.876], [5.434, 0.625, 22.35], [10.396, 8.632, 17.432], [9.504, 6.901, 16.669], [1.556, 4.127, 23.831], [5.423, 2.016, 17.998], [9.573, 5.877, 22.066], [2.786, 1.933, 17.278], [9.329, 4.946, 15.795], [0.132, 0.835, 14.243], [2.491, 9.439, 17.787], [1.962, 9.696, 14.975], [7.23, 0.164, 13.509], [8.168, 6.638, 19.968], [2.154, 2.512, 19.66], [3.753, 7.765, 15.751], [10.196, 7.589, 12.7], [3.2, 4.575, 14.079], [3.9, 9.207, 14.1], [0.356, 9.904, 12.33], [4.596, 3.581, 16.239], [2.956, 7.363, 19.598], [1.227, 5.973, 19.255], [1.123, 5.07, 14.973], [9.645, 5.727, 18.34]]}, "structure_after_r2SCAN": {"cell_angstrom": [10.5, 10.5, 29.0], "elements": "O O Si O O Si O Si Si O O O Si O O O O O O O O O O Si O O O O O Si Si O Si Si O O O O Si O O O O Si Si O Si Si Si O O Si Si O Si O O O Si O O O Si O Si O O Si O O O Si O O Hf O O O Hf O Hf O O O O O O Hf O O Hf O O O O O Hf O Hf O Hf O Hf O Hf Hf O Hf Hf Hf O Hf O O Hf O O Hf O Hf O Hf O O O O O O O O Hf Hf O Hf O O O O Hf O Hf O O O O O Sr O O O Sr Sm O Sr O Sm O Sr O Sm Sm O", "tags": "101110010000011110111100011001100101111000100010100000101101001000011010121221211211122112111121122211222212222121212122112212211112111222211212111111111111111111", "positions_angstrom": [[6.701, 7.132, 11.213], [4.267, 9.809, 8.726], [3.895, 1.287, 11.568], [9.306, 3.009, 13.399], [10.514, 5.242, 12.945], [1.011, 0.326, 6.679], [6.202, 9.382, 6.806], [6.911, 0.312, 11.966], [4.406, 6.244, 7.148], [1.91, 1.123, 5.577], [3.037, 5.492, 7.538], [6.726, 3.792, 5.118], [10.164, 8.204, 6.566], [0.882, 6.177, 10.138], [0.732, 3.528, 11.327], [5.256, 0.335, 11.824], [8.756, 4.001, 11.059], [7.624, 4.59, 7.536], [2.018, 9.527, 10.288], [5.862, 7.495, 13.755], [4.154, 2.78, 12.11], [3.352, 1.247, 10.029], [8.337, 10.475, 7.796], [10.288, 6.881, 9.108], [7.386, 8.302, 8.845], [1.951, 3.939, 9.251], [7.612, 9.55, 11.176], [5.408, 3.419, 7.4], [9.9, 5.67, 8.102], [1.849, 9.579, 11.914], [6.39, 6.398, 12.669], [10.489, 1.35, 7.384], [3.357, 1.663, 6.104], [1.591, 4.725, 10.593], [8.288, 2.269, 6.464], [5.028, 0.152, 15.56], [2.887, 5.038, 11.492], [5.682, 9.188, 17.797], [7.683, 8.106, 10.396], [9.252, 4.658, 5.614], [2.946, 2.609, 7.385], [0.332, 9.541, 5.953], [2.562, 8.272, 12.491], [2.288, 4.052, 7.713], [7.985, 3.82, 6.146], [8.599, 2.178, 9.1], [7.845, 2.893, 10.336], [4.647, 9.438, 7.185], [2.842, 10.393, 9.234], [0.233, 6.815, 5.931], [1.908, 10.267, 7.903], [6.268, 4.406, 8.389], [8.918, 1.454, 7.703], [4.84, 5.424, 5.782], [1.537, 2.046, 16.56], [10.433, 8.205, 8.18], [2.797, 0.415, 12.421], [6.529, 3.704, 9.801], [7.622, 9.087, 7.459], [9.187, 7.39, 10.288], [4.16, 0.255, 6.332], [5.475, 5.844, 8.356], [9.924, 3.928, 12.216], [4.175, 7.852, 6.938], [10.364, 5.351, 6.569], [8.543, 8.26, 6.407], [1.026, 4.237, 6.712], [3.941, 4.376, 12.56], [5.35, 5.173, 12.372], [4.233, 2.712, 5.188], [7.404, 1.716, 11.346], [5.255, 3.833, 5.803], [3.498, 0.261, 19.512], [7.133, 0.453, 23.678], [6.845, 2.386, 19.428], [7.136, 3.952, 23.688], [1.882, 0.451, 23.679], [7.776, 7.384, 16.363], [3.177, 9.193, 23.31], [7.023, 2.661, 15.208], [9.694, 3.563, 18.56], [9.903, 2.2, 21.919], [7.93, 4.111, 19.155], [1.013, 3.194, 17.604], [0.58, 0.776, 16.765], [9.574, 7.452, 23.731], [7.181, 5.699, 21.727], [4.322, 0.14, 17.586], [5.616, 3.895, 20.11], [7.178, 9.202, 21.721], [2.139, 9.094, 19.608], [1.664, 6.161, 16.741], [6.054, 7.333, 20.082], [8.531, 0.079, 16.333], [7.182, 2.209, 21.725], [3.277, 4.383, 19.067], [7.999, 4.307, 14.547], [1.93, 5.697, 21.727], [3.18, 2.196, 23.313], [7.134, 7.454, 23.68], [6.934, 0.745, 15.454], [0.458, 3.822, 20.056], [8.429, 9.199, 23.305], [4.65, 9.195, 21.919], [0.516, 0.45, 22.205], [8.43, 2.198, 23.309], [7.826, 5.786, 13.139], [8.43, 5.699, 23.312], [3.178, 5.694, 23.314], [0.515, 7.449, 22.206], [4.323, 7.446, 23.737], [1.96, 8.193, 16.125], [4.328, 3.945, 23.739], [0.691, 0.136, 19.627], [5.764, 7.447, 22.209], [0.644, 7.642, 20.098], [4.652, 5.697, 21.926], [9.738, 10.333, 18.025], [1.881, 7.446, 23.682], [0.518, 3.95, 22.209], [1.425, 2.609, 15.071], [6.62, 9.197, 19.519], [9.574, 0.447, 23.73], [9.901, 9.201, 21.914], [8.452, 9.052, 18.993], [4.322, 0.441, 23.732], [1.932, 2.206, 21.726], [5.277, 5.858, 17.578], [8.798, 1.697, 18.682], [6.17, 0.528, 20.119], [5.855, 6.949, 15.978], [5.769, 3.949, 22.213], [0.283, 7.286, 14.945], [4.706, 5.751, 19.442], [6.299, 5.194, 15.239], [4.654, 2.199, 21.926], [1.928, 9.198, 21.723], [9.577, 3.948, 23.733], [5.763, 0.447, 22.207], [10.625, 8.534, 17.333], [9.657, 6.856, 16.556], [1.885, 3.949, 23.687], [5.798, 1.784, 17.781], [9.902, 5.7, 21.923], [3.06, 1.797, 17.112], [9.426, 4.864, 15.736], [0.052, 0.67, 14.282], [2.737, 9.285, 17.644], [2.085, 9.641, 14.847], [7.267, 0.188, 13.539], [8.499, 6.525, 19.887], [2.43, 2.318, 19.497], [3.934, 7.713, 15.616], [10.052, 7.518, 12.704], [3.403, 4.481, 14.065], [4.096, 9.183, 13.878], [0.328, 9.793, 12.333], [4.785, 3.637, 16.306], [3.295, 7.241, 19.52], [1.516, 5.808, 19.043], [1.268, 4.902, 14.864], [9.856, 5.633, 18.194]]}, "notes_on_the_results": {"known_limit": "Where our DFT code holds a lanthanide's 4f shell in the core, it uses pslibrary's PAW files with an added f projector. That projector was set by agreement with VASP, so a repeat in VASP isn't wholly independent. "}, "run_times": ["melt and quench of 2 cells with the learned potential PET-MAD, 64 runs (162 atoms): 2,085 to 5,682 s each on 4 vCPUs (AMD EPYC, Intel Xeon).", "r²SCAN relaxation in our DFT code, 128 runs (162 atoms): 158 to 825 s each on 16 vCPUs (AMD EPYC, Intel Xeon).", "HSE06 single point in our DFT code, 4 runs (162 atoms): 717 to 1,024 s each on 16 vCPUs (Intel Xeon)."]}